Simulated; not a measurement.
{"formula": "Rb3Ag2PuCl9", "space_group": "C2/m", "property": "plasma frequency and Fermi velocity", "method": {"name": "r²SCAN+U (U = 1 eV on Pu)", "program": "The DFT code and BoltzTraP2 26.3.1", "known_error": "In our tests on 28 metals, its plasma frequencies missed the measured ones by 13% in the median and were mostly too high, most of all in the magnets Fe and FeSn, at 1.7 and 2.6 times the measured."}, "notes": ["BoltzTraP2 interpolated the bands from 985 irreducible k-points. The sums over the Fermi surface are at 300 K, without spin–orbit coupling. The plasma frequency is Drude's, unscreened. All electrons are taken to have one mean free path λ, which isn't calculated. Correlations that make electrons heavier are left out.", "In reality an actinide's 5f bands are much changed by spin–orbit coupling and by correlation, which are left out, so these figures are only a rough guide wherever those bands reach the Fermi level.", "These figures depend on the U, and this method can leave a real Mott insulator metallic.", "These are the figures of the magnetic order that is given, and can change much with that order.", "The remaining notes are on the crystal's structure and ground state.", "An order of f orbitals can distort a crystal far more here than it really does.", "r²SCAN+U can choose the wrong magnetic order, or give one to a crystal that really has none."], "caution": "The crystal's structure or ground state is in some doubt; see the notes after the results.", "values": {"plasma_frequency_eV": 0.55, "rms_fermi_velocity_1e5_m_per_s": 0.98, "resistivity_times_mean_free_path_1e-16_ohm_m2": 174, "lowest_plasma_frequency_eV": 0.48, "highest_plasma_frequency_eV": 0.59, "resistivity_times_mean_free_path_along_best_axis_1e-16_ohm_m2": 153, "resistivity_times_mean_free_path_along_worst_axis_1e-16_ohm_m2": 223, "spin_polarisation_of_current_percent": 96}, "structure": {"cell": {"a": 12.685, "b": 7.529, "c": 9.346, "beta": 91.52}, "sites": [["Rb", "2a", 0, 0, 0], ["Rb", "4i", 0.3286, 0, 0.2785], ["Ag", "4i", 0.3319, 0, 0.8422], ["Pu", "2c", 0, 0, 0.5], ["Cl", "2b", 0, 0.5, 0], ["Cl", "4e", 0.25, 0.25, 0], ["Cl", "4i", 0.1946, 0, 0.6158], ["Cl", "8j", 0.0609, 0.2422, 0.3162]], "relaxed_in": "r²SCAN+U (U = 1 eV on Pu)", "starting_structure": "a calculated one from the Alexandria database"}, "ground_state": {"method": "r²SCAN+U", "program": "dft", "energy_above_hull_meV_per_atom": 29, "magnetic_order": "ferromagnetic", "kind_of_order_is_decided_in_this_method": false}, "notes_on_the_results": {"notes": ["The plasma frequency is 0.59 eV at 17° from a, 0.57 along b and 0.48 at 17° from the normal to the ab plane, with a root mean square of 0.55.", "The resistivity times λ is 153 × 10⁻¹⁶ Ω m² at 12° from [10−1], 160 along b and 223 at 24° from the normal to the ab plane, with a harmonic mean of 174.", "The mean plasma frequency is 0.54 eV for the majority spin and 0.07 eV for the minority spin, which add in squares. In these sums the two spins have 0.35 and 0.01 states per eV and atom, with root-mean-square velocities of 0.98 and 0.79 × 10⁵ m/s. With one relaxation time, the current's spin polarisation is 96%, in favour of the majority spin.", "The remaining notes are on the crystal's structure and ground state.", "The crystal's relaxation moved far from the starting structure.", "The crystal's relaxation began in space group P-3m1 with 15 atoms in the primitive cell, and didn't keep that symmetry.", "The ground state's moments on plutonium are the spins alone, without the orbital moments that spin–orbit coupling brings. The real moments on plutonium, and their order, may be quite different, or they may vanish.", "The magnetic order is undecided, since the lowest states are too close to rank with confidence.", "The ground state's Fermi level lies about 0.3 eV below a gap of about 0.5 eV, with 1 hole between them for every 15 atoms.", "The crystal comes out as a metal with its U, which suits insulators: a U favours moments, and an order of charges or orbitals that would open a gap can be missed."]}, "run_times": {"this_property": ["r²SCAN+U single point with band energies, 9 runs (15 atoms, 256 k-points, spin-polarised): from 2.1 min (bands at 53 k-points) to 5.2 min (bands at 329 k-points) on 16 vCPUs (Intel Xeon), summing to 34 min.", "BoltzTraP2, band interpolation and Boltzmann transport, 4 runs (15 atoms, 5 bands): from 2 s (53 irreducible k-points) to 8 s (985 irreducible k-points) on 4 vCPUs, summing to 14 s.", "Together these used 9.1 vCPU-hours."]}}